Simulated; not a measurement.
{"material": "amorphous Ge₃₇Se₆₃", "family": "selector and phase-change alloys", "design": {"base": "Se", "second": "Ge", "second_percent": 37, "third": null, "third_percent": 0, "fourth": null, "fourth_percent": 0}, "nominal_atomic_percent": {"Ge": 37.0, "Se": 63.0}, "method": "One cell of this glass, which learned potentials quenched from the melt and DFT then relaxed. One cell's values scatter about the glass's. The melts were cooled under a load, which was chosen to bring six trial glasses near their measured densities. So fast a quench leaves more disorder than a real glass has, and the composition may really crystallise or unmix. VASP then calculated the cells in r²SCAN+rVV10 at one k-point, without spin. A cell counts as relaxed if no force is over 0.15 eV/Å. A learned potential proposes how the ions follow a strain or a field, and directions in which it slides are pinned. That can leave one cell's modulus a fifth too high. The moduli are Voigt's averages, an upper bound. Neighbours are counted within 0.4 Å of the sum of their covalent radii but not across four-membered rings, and their means are over the atoms. The mean bond length averages each kind of bond's median. The formation energy is from the elements' crystals and molecules, whose runs had their own cutoff and k-meshes, with no correction. The electrons' responses are plain r²SCAN's. The spectrum is of independent electrons on a finer mesh, with the empty bands raised by HSE06's shift. Tauc's line is fitted where α is 100,000 to 400,000 per cm. The index is at 1550 nm, from that spectrum alone. The index leaves out the defects' absorption, below the Tauc gap or under 0.25 eV in r²SCAN. A nearly gapless cell's index can be a fifth from the others'.", "check_against_measurements": {"summary": "Against measurements on chalcogenide films and glasses, this method's mean error, and its root-mean-square error in a change, were: density 3% low and 4% (32 cases, and 1 with no value); Young's modulus 14% low and 20% (32 cases); index 7% high and 11% (18 cases); dielectric constant κ 4% high and 24% (8 cases, and 2 with no value); Tauc gap 22% low and 29% (27 cases). Over amorphous materials of all sorts, they were 1% high and 2% for 50 bond lengths, and 1% high and 13% for 53 coordination numbers. Between like materials the Tauc gap did no better than predicting no change. There were too few cases to judge dielectric constant κ. No formation energy or thermal conductivity was compared.", "properties": {"density": {"bar": "met", "least_change_taken_as_resolved": "10%"}, "Young's modulus": {"bar": "missed, with an error in a change of 20%, against a bar of 13% and 44% for predicting no change", "least_change_taken_as_resolved": "22%"}, "refractive index": {"bar": "missed, with an error in a change of 11%, against a bar of 3.5% and 22% for predicting no change", "least_change_taken_as_resolved": "13%"}, "mean bond length": {"bar": "missed, with an error in a change of 2.7% among films, against a bar of 2% and 22% for predicting no change", "least_change_taken_as_resolved": "4%"}, "mean coordination number": {"bar": "missed, with an error in a change of 13% (15% among films), against a bar of 10% and 69% for predicting no change", "least_change_taken_as_resolved": "17%"}}, "failed": {"Tauc gap, between like materials": "an error in a change of 29%, against a bar of 9% and 24% for predicting no change"}}, "atoms_in_the_cell": {"Ge": 37, "Se": 63}, "density_g_per_cm3": 4.348, "youngs_modulus_gpa": 19.685, "mean_coordination": 2.72, "mean_bond_length_angstrom": 2.393, "formation_energy_ev_per_atom": -0.2, "bulk_modulus_gpa": 15.699, "shear_modulus_gpa": 7.624, "failures": [], "structure_from_the_learned_potential": {"cubic_cell_side_angstrom": 14.284, "positions_angstrom": {"Ge": [[12.931, 5.231, 13.31], [10.608, 8.234, 4.468], [8.611, 1.822, 6.635], [7.401, 6.284, 8.667], [1.747, 13.651, 9.705], [6.669, 2.941, 7.651], [7.609, 13.225, 6.526], [10.13, 9.382, 12.391], [1.806, 4.729, 11.709], [1.535, 6.968, 9.54], [13.058, 7.557, 6.94], [9.673, 12.804, 11.557], [13.224, 10.737, 5.297], [4.727, 8.302, 3.093], [7.553, 10.406, 4.24], [9.082, 4.206, 12.744], [12.967, 12.221, 2.282], [12.456, 0.738, 10.853], [12.994, 0.455, 7.598], [0.888, 10.583, 7.993], [4.492, 4.192, 9.736], [7.468, 3.141, 1.505], [4.46, 10.876, 0.377], [3.566, 2.418, 1.786], [9.862, 6.341, 11.441], [9.551, 1.776, 13.123], [10.758, 4.579, 2.63], [0.695, 11.011, 14.067], [0.113, 4.597, 4.862], [11.883, 2.041, 5.084], [2.538, 13.859, 1.352], [8.014, 10.56, 0.666], [4.204, 0.022, 7.865], [6.78, 10.568, 11.609], [12.82, 8.725, 0.143], [3.219, 5.639, 3.473], [5.108, 8.222, 9.362]], "Se": [[10.713, 8.055, 6.822], [7.713, 8.651, 12.533], [8.361, 8.196, 3.728], [1.923, 13.79, 7.328], [13.391, 10.095, 12.562], [3.232, 7.714, 8.014], [11.879, 1.289, 13.134], [2.053, 7.133, 11.832], [4.697, 10.243, 10.526], [2.763, 10.549, 13.048], [11.617, 2.032, 9.099], [2.417, 7.86, 3.049], [5.899, 6.289, 10.594], [3.763, 12.05, 2.293], [2.57, 4.535, 1.456], [7.876, 12.084, 2.656], [0.045, 8.594, 5.243], [6.461, 5.167, 6.829], [9.555, 5.55, 9.137], [6.998, 4.476, 13.895], [8.831, 0.04, 8.21], [11.46, 14.141, 5.684], [3.601, 1.045, 14.113], [8.38, 0.483, 11.543], [10.521, 8.507, 0.428], [14.104, 2.227, 5.847], [11.304, 10.473, 3.887], [2.529, 4.746, 5.504], [5.656, 2.483, 2.928], [11.956, 6.51, 3.44], [10.804, 4.905, 0.196], [13.357, 5.268, 7.042], [6.601, 2.885, 9.998], [2.193, 1.025, 3.178], [5.496, 8.807, 0.892], [7.859, 0.539, 4.779], [5.547, 6.128, 3.492], [0.279, 12.327, 4.156], [12.011, 2.602, 2.752], [7.041, 8.55, 8.047], [13.915, 8.445, 9.08], [8.741, 1.207, 1.024], [12.819, 11.362, 7.504], [12.22, 5.658, 11.148], [8.506, 4.482, 3.236], [6.243, 12.08, 13.498], [8.358, 11.461, 10.082], [1.024, 4.661, 9.445], [14.089, 6.753, 0.4], [14.129, 9.953, 1.793], [10.022, 11.706, 13.631], [10.333, 3.432, 6.28], [8.632, 11.111, 6.228], [0.375, 13.326, 0.35], [0.309, 3.556, 13.191], [11.816, 12.74, 10.529], [4.586, 2.09, 6.806], [5.435, 12.46, 7.051], [0.981, 11.524, 10.298], [3.828, 3.662, 12.073], [3.997, 14.268, 10.238], [0.569, 1.018, 10.955], [5.223, 9.965, 4.694]]}}, "structure_relaxed_by_dft": {"cubic_cell_side_angstrom": 14.303, "positions_angstrom": {"Ge": [[12.882, 5.321, 13.355], [10.624, 8.262, 4.408], [8.64, 1.837, 6.682], [7.406, 6.269, 8.675], [1.749, 13.634, 9.727], [6.679, 2.937, 7.679], [7.603, 13.231, 6.532], [10.279, 9.573, 12.482], [1.71, 4.745, 11.691], [1.492, 6.995, 9.518], [13.079, 7.607, 6.876], [9.654, 12.848, 11.558], [13.183, 10.818, 5.274], [4.748, 8.279, 3.099], [7.541, 10.417, 4.254], [9.105, 4.047, 12.779], [13.001, 12.197, 2.235], [12.471, 0.706, 10.923], [13.048, 0.479, 7.665], [0.847, 10.595, 7.954], [4.413, 4.187, 9.711], [7.512, 3.058, 1.549], [4.485, 10.905, 0.408], [3.634, 2.405, 1.726], [9.69, 6.282, 11.503], [9.591, 1.68, 13.264], [10.767, 4.569, 2.607], [0.741, 11.059, 14.09], [0.188, 4.559, 4.795], [11.89, 2.076, 5.121], [2.562, 13.866, 1.346], [7.977, 10.639, 0.714], [4.217, 14.286, 7.883], [6.835, 10.551, 11.673], [12.921, 8.729, 0.183], [3.289, 5.569, 3.374], [5.125, 8.226, 9.404]], "Se": [[10.732, 8.135, 6.772], [7.872, 8.658, 12.543], [8.384, 8.237, 3.645], [1.922, 13.836, 7.349], [13.458, 10.1, 12.603], [3.223, 7.784, 8.04], [11.92, 1.194, 13.228], [1.986, 7.158, 11.819], [4.742, 10.237, 10.586], [2.806, 10.646, 13.058], [11.63, 2.021, 9.18], [2.446, 7.79, 3.011], [5.886, 6.264, 10.602], [3.713, 12.023, 2.329], [2.686, 4.521, 1.315], [7.723, 12.147, 2.689], [0.038, 8.7, 5.204], [6.427, 5.168, 6.845], [9.571, 5.553, 9.16], [7.025, 4.356, 13.939], [8.781, 0.033, 8.253], [11.51, 14.184, 5.751], [3.671, 0.98, 14.106], [8.394, 0.516, 11.6], [10.63, 8.58, 0.474], [14.137, 2.247, 5.835], [11.302, 10.51, 3.802], [2.626, 4.6, 5.383], [5.668, 2.446, 2.961], [11.96, 6.48, 3.472], [10.746, 5.008, 0.202], [13.406, 5.322, 6.939], [6.556, 2.915, 10.028], [2.198, 1.069, 3.126], [5.521, 8.825, 0.901], [7.889, 0.554, 4.818], [5.606, 6.102, 3.421], [0.222, 12.421, 4.154], [12.055, 2.614, 2.779], [7.047, 8.542, 8.063], [13.897, 8.483, 9.039], [8.779, 1.094, 1.135], [12.78, 11.432, 7.488], [12.162, 6.076, 11.279], [8.529, 4.422, 3.27], [6.296, 12.108, 13.567], [8.355, 11.48, 10.104], [0.935, 4.692, 9.425], [14.143, 6.729, 0.453], [14.268, 9.968, 1.801], [9.978, 11.832, 13.69], [10.362, 3.462, 6.349], [8.663, 11.133, 6.214], [0.393, 13.377, 0.34], [0.156, 3.58, 13.125], [11.815, 12.726, 10.571], [4.627, 2.034, 6.797], [5.427, 12.437, 7.033], [0.972, 11.502, 10.28], [3.722, 3.628, 12.023], [4.01, 14.252, 10.256], [0.581, 0.972, 10.986], [5.215, 9.917, 4.727]]}}, "run_times": ["melt and quench on a learned NEP in LAMMPS, and an anneal on PET-MAD-S 1.6, 6 runs (100 atoms): 695 to 2,226 s each on 4 vCPUs (AMD EPYC, Intel Xeon).", "r²SCAN+rVV10 relaxation in VASP, 6 runs (100 atoms): 314 to 1,450 s each on 16 vCPUs (AMD EPYC, Intel Xeon).", "r²SCAN response to a field in VASP, 4 runs (100 atoms): 1,008 to 1,135 s each on 16 vCPUs (Intel Xeon).", "r²SCAN+rVV10 force constants in VASP, 4 runs (100 atoms): 441 to 494 s each on 16 vCPUs (AMD EPYC, Intel Xeon).", "r²SCAN+rVV10 elastic constants in VASP, 6 runs (100 atoms): 695 to 1,020 s each on 16 vCPUs (AMD EPYC, Intel Xeon).", "HSE06 levels in VASP, 4 runs (100 atoms): 159 to 249 s each on 16 vCPUs (AMD EPYC, Intel Xeon).", "r²SCAN optical spectrum in VASP, 4 runs (100 atoms): 367 to 663 s each on 16 vCPUs (AMD EPYC, Intel Xeon)."]}